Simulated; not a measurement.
{"formula": "EuHg3", "space_group": "P6_3/mmc", "property": "pair of antisites", "of": {"defect": "Eu and Hg on each other's sites", "charge": 0}, "method": {"name": "r²SCAN supercell, relaxed in a fixed cell", "program": "dft", "known_error": "It wasn't checked against measurement; in our tests larger cells changed it by up to 0.52 eV, and may change it by more where the two atoms aren't neighbours or leave their sites."}, "notes": ["Two nearby atoms of unlike elements, from among Eu and Hg, were exchanged in an antiferromagnetic supercell of 48 atoms that repeats every 10.2 Å, and all atoms were relaxed in the fixed cell.", "The values leave out spin–orbit coupling.", "The remaining notes are on the crystal's structure and ground state.", "r²SCAN puts Eu's filled 4f levels too high, which narrows the gap of a compound of divalent Eu or closes it, and its volume can be 5% too small.", "r²SCAN can choose the wrong magnetic order in a metal."], "values": {"energy_to_exchange_two_nearby_atoms_eV": 1.44}, "structure": {"cell": {"a": 6.841, "c": 5.122}, "sites": [["Eu", "2c", "1/3", "2/3", 0.25], ["Hg", "6h", 0.8407, 0.6814, 0.25]], "relaxed_in": "r²SCAN", "starting_structure": "a calculated one from the Materials Project"}, "ground_state": {"method": "r²SCAN", "program": "dft", "energy_above_hull_meV_per_atom": 0, "magnetic_order": "antiferromagnetic"}, "notes_on_the_results": {"notes": ["The cheapest pair is Eu–Hg (3.29 Å), whose exchange takes 1.44 eV.", "The mean distance to the atoms that were nearest to each site goes from 3.35 to 3.36 Å with Hg on Eu's site (11 Hg and 1 Eu, which end at 3.12 to 3.82 Å) and from 3.27 to 3.45 Å with Eu on Hg's site (7 Hg and 3 Eu, which end at 3.18 to 3.83 Å). Those atoms are each site's nearest before the swap, and needn't be so afterwards.", "The exchanged atoms' moments: Eu +6.9 μB, against −6.9 on its own site. Each is counted in a sphere whose size follows the atom's shortest bond, so part of a change can come from that. It has a net moment of 14.80 μB.", "One Hg lies 5.9 Å away, about as far as the supercell reaches, yet its bond to one Hg, which is 5.9 Å from the defect, goes from 3.57 to 3.37 Å. So the distortion may be that of the defect and its copies together, and a lone one's may differ. A learned potential (PET-OMat) gave DFT its first guesses, and found no other low minimum by pushing the atoms around this pair, leaving aside any in which it goes back. Also relaxed: Eu–Hg (3.42 Å), 0.02 eV higher."]}, "run_times": {"this_property": ["The learned potential PET-OMat, relaxations of a supercell with an antisite pair (48 atoms, 2 defect positions): 30 s on 16 vCPUs (Intel Xeon).", "r²SCAN relaxation in a fixed cell, 5 runs (48 atoms, 3×3×3 k-mesh, spin-polarised): from 3.7 min (4 steps) to 6.5 min (6 steps) on 16 vCPUs (Intel Xeon), summing to 24 min.", "r²SCAN single point, 5 runs (spin-polarised): from 39 s (8 atoms, 900 k-points) to 17 min (48 atoms, 150 k-points) on 16 vCPUs (Intel Xeon), summing to 37 min.", "r²SCAN single point (8 atoms, 162 k-points, spin-polarised): 31 s on 4 vCPUs (Intel Xeon).", "Together these used 16 vCPU-hours.", "Its runs, timed or not, include those on the perfect crystal."]}}